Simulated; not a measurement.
{"material": "amorphous SiO₂/largely crystalline HfO₂ with an oxide layer of 75% Pb and 25% Ce", "family": "dipole layers between amorphous silica and largely crystalline hafnia", "design": {"dopant": "Pb", "codopant": "Ce", "share": 25}, "added_cations_1e14_per_cm2": {"Ce": 1.81, "Pb": 5.44}, "method": "Learned potentials made this structure. NEP89 quenched the two films, and PET-MAD relaxed them, and then, with every mass set to 25 u, melted the middle of the stack at 5000 K, held it at 3200 K for 4.5 ps, cooled it to 1400 K in 9 ps and then to 100 K, and relaxed it. r²SCAN at 500 eV (PAW, Γ point, dipole correction) then relaxed it for up to 12 steps, towards 0.12 eV/Å. Atoms tagged 0 stayed where the potentials put them, and those tagged 2 moved as one body. The undoped stacks' and crystalline oxides' values were calculated beforehand in the DFT code, with the same PAW files. A threshold shift is the vacuum step of a blank, which is the same stack with a layer of HfO₂, less this stack's.", "check_against_measurements": "This method missed its check: for six elements, differences between mean shifts were 0.32 V off, where 0.25 was allowed and predicting no change gives 0.44. That supports a large change's direction, and not its size. The other quantities are unchecked. No measured shift was compared for Ce. No measured shift was compared for Pb.", "limits": "There is no silicon channel, gate metal or fixed charge, and the layer was put at the interface by hand. The potentials have no explicit long-range electrostatics. PET-MAD's energies favour large dipoles more than r²SCAN's do, so it probably exaggerates differences between layers. The slab's free faces can set its gap. The melt's height is fixed by an assumed volume for each oxide, which the added thickness mostly repeats.", "note": "This is one small glass. Its step scatters from glass to glass by 0.6 to 1.2 V, depending on the layer, so only the mean of many is a prediction. A state's shares are as the DFT code divides it among the atoms, and another division would give other shares.", "zero_of_the_shifts": "The blank only adds HfO₂ to HfO₂, which should shift nothing, yet its vacuum step lies 0.26 ± 0.05 V from that of the stack with no layer, for an unknown cause. So the zero of these shifts is unsure by about that much, and those from the blank were mostly more negative than the measured ones.", "threshold_shift_of_all_cells_V": {"mean": -0.707, "standard_error": 0.065, "cells": 122, "mean_from_the_stack_with_no_layer": -0.448}, "r2SCAN": {"vacuum_step_hafnia_less_silica_eV": -0.019, "slab_gap_eV": 0.767, "highest_filled_state_shares": {"Si": 0.0, "O": 0.95, "Hf": 0.05, "Ce": 0.0, "Pb": 0.0}, "lowest_empty_state_shares": {"Si": 0.0, "O": 0.04, "Hf": 0.0, "Ce": 0.96, "Pb": 0.0}, "threshold_shift_V": -1.229, "largest_force_left_eV_per_angstrom": 0.088, "dopants": {"Ce": {"effective_coordination_number": 5.02, "oxygen_bond_angstrom": 2.247, "share_of_its_oxygens_on_Si": 0.5, "share_of_its_oxygens_on_Hf": 0.6}, "Pb": {"effective_coordination_number": 3.64, "oxygen_bond_angstrom": 2.354, "share_of_its_oxygens_on_Si": 0.43, "share_of_its_oxygens_on_Hf": 0.65}}, "Si_O_Si_bridges": 41, "oxygens_on_one_Si": 14, "O_O_bonds": 0}, "structure_from_the_learned_potentials": {"cell_angstrom": [10.5, 10.5, 30.0], "elements": "Si O O O O O O Si O Si O O Si O Si Si O O O O O O O Si O Si Si Si O Si O O Si O Si O O O Si Si O O O O O O Si Si O O O O O O Si Si O O O O O Si Si O O O O Si O Si O Si Hf O O Hf O O Hf Hf Hf O O Hf O O Hf O O O O O O Hf Hf O O Hf O O O O O O O O Hf O O Hf O O Hf Hf O O Hf O O O O O O Hf O Hf O O O Hf O O O Hf Hf Hf Hf O O O O O Hf Hf Ce O O Pb O O O Pb Pb O Pb O Ce O Pb O O Pb", "tags": "111010101010111010011001010101100011111010010110000111001101001101000001211112221112221121212212111211121112221221221211222121111212212121212222111111111111111111", "positions_angstrom": [[7.046, 4.152, 12.262], [1.039, 4.556, 15.947], [1.853, 3.928, 11.989], [4.388, 4.452, 6.355], [1.961, 6.579, 11.516], [7.135, 4.186, 6.288], [2.747, 9.176, 11.835], [8.097, 5.47, 6.664], [5.407, 4.364, 12.429], [2.338, 1.19, 6.1], [6.291, 1.244, 10.123], [5.652, 2.505, 7.732], [5.631, 7.684, 9.898], [6.85, 6.651, 10.193], [5.163, 4.148, 16.463], [0.326, 8.301, 8.724], [8.461, 8.361, 12.229], [5.387, 7.601, 8.333], [7.51, 8.94, 7.266], [8.438, 10.41, 10.66], [4.18, 7.415, 10.57], [2.685, 3.723, 8.067], [7.8, 0.941, 7.857], [1.932, 2.535, 11.147], [9.202, 10.196, 5.711], [6.848, 10.445, 10.921], [0.176, 9.542, 6.042], [1.47, 5.433, 12.563], [9.549, 5.746, 5.963], [1.594, 10.161, 12.44], [5.393, 5.506, 15.661], [5.148, 8.707, 6.071], [6.307, 1.23, 8.504], [0.181, 9.492, 7.656], [2.639, 7.884, 10.83], [2.338, 5.692, 13.969], [9.633, 8.235, 9.805], [7.608, 4.296, 10.7], [7.297, 5.256, 9.434], [5.132, 10.328, 6.327], [7.621, 5.386, 13.216], [1.743, 5.409, 6.127], [5.978, 4.854, 8.569], [1.802, 1.264, 12.134], [0.517, 6.892, 7.934], [3.257, 2.225, 10.15], [1.638, 5.963, 15.458], [0.481, 6.482, 6.36], [0.49, 7.967, 5.574], [2.345, 2.781, 5.642], [3.814, 0.568, 5.782], [6.116, 9.143, 10.346], [1.753, 8.388, 9.561], [10.43, 5.664, 12.941], [2.765, 4.144, 6.497], [6.256, 7.944, 7.002], [7.3, 2.685, 12.86], [8.694, 9.852, 14.292], [8.501, 5.274, 8.239], [1.447, 10.004, 14.012], [6.557, 0.323, 5.664], [7.849, 10.387, 6.595], [7.566, 9.274, 13.364], [0.215, 9.724, 11.701], [1.267, 0.123, 5.47], [0.951, 2.522, 9.818], [5.297, 0.058, 7.953], [2.272, 2.344, 8.813], [1.971, 1.234, 7.683], [5.749, 4.013, 7.178], [7.004, 6.656, 6.384], [9.356, 9.159, 11.098], [10.1, 2.199, 24.095], [6.204, 3.744, 17.648], [7.481, 3.967, 20.88], [0.641, 5.818, 20.307], [7.756, 0.359, 16.791], [3.702, 3.948, 24.522], [2.259, 7.446, 23.0], [4.85, 5.696, 24.088], [6.227, 1.611, 17.197], [2.363, 1.639, 15.72], [5.252, 0.075, 16.205], [10.098, 5.698, 24.103], [6.1, 5.697, 22.503], [6.142, 0.446, 24.469], [0.896, 2.249, 20.393], [3.667, 4.0, 17.202], [8.95, 7.449, 24.53], [10.485, 10.063, 16.566], [8.953, 0.455, 24.53], [5.034, 3.699, 20.413], [8.951, 3.947, 24.525], [4.848, 9.194, 24.093], [0.799, 9.204, 20.336], [0.849, 9.191, 22.518], [10.114, 6.553, 18.491], [6.548, 2.212, 20.291], [2.141, 4.034, 20.928], [0.893, 3.95, 24.468], [2.069, 7.521, 20.725], [2.015, 5.541, 18.824], [7.134, 0.429, 20.918], [3.377, 9.195, 22.706], [7.084, 7.363, 20.92], [4.655, 8.202, 17.542], [3.135, 7.252, 18.379], [8.629, 2.199, 22.706], [0.893, 0.448, 24.468], [7.515, 7.448, 22.996], [8.585, 7.672, 16.438], [3.701, 7.446, 24.52], [10.1, 9.198, 24.105], [6.21, 5.511, 20.386], [8.628, 9.2, 22.719], [3.374, 5.697, 22.704], [9.329, 0.631, 18.081], [0.856, 2.197, 22.512], [9.692, 9.154, 18.801], [4.48, 6.036, 19.427], [0.848, 5.701, 22.516], [3.38, 2.195, 22.711], [6.142, 3.953, 24.468], [3.447, 4.146, 19.35], [3.702, 0.444, 24.524], [10.474, 8.115, 17.098], [1.97, 0.368, 20.881], [10.264, 3.974, 19.941], [9.963, 7.524, 20.808], [7.516, 0.449, 23.002], [7.073, 8.91, 18.665], [8.627, 5.699, 22.715], [6.141, 7.443, 24.464], [8.44, 7.584, 19.422], [7.513, 3.95, 22.996], [1.736, 2.951, 16.921], [4.848, 2.196, 24.1], [5.319, 1.306, 18.921], [6.102, 2.203, 22.518], [1.69, 8.693, 18.439], [0.892, 7.449, 24.478], [6.102, 9.192, 22.511], [2.264, 3.946, 22.995], [2.265, 0.445, 22.997], [8.929, 6.702, 14.171], [2.238, 2.504, 18.859], [10.43, 2.158, 17.37], [4.966, 6.274, 13.63], [10.153, 0.773, 19.95], [0.39, 7.038, 15.316], [7.476, 5.9, 18.886], [10.205, 0.899, 14.756], [2.909, 10.036, 16.01], [2.58, 6.777, 16.478], [5.466, 9.486, 20.262], [6.619, 10.344, 12.54], [6.514, 8.804, 16.611], [5.412, 2.778, 15.564], [5.194, 2.164, 13.363], [7.876, 2.064, 18.682], [6.77, 8.133, 14.191], [8.818, 4.269, 17.997]]}, "structure_after_r2SCAN": {"cell_angstrom": [10.5, 10.5, 30.0], "elements": "Si O O O O O O Si O Si O O Si O Si Si O O O O O O O Si O Si Si Si O Si O O Si O Si O O O Si Si O O O O O O Si Si O O O O O O Si Si O O O O O Si Si O O O O Si O Si O Si Hf O O Hf O O Hf Hf Hf O O Hf O O Hf O O O O O O Hf Hf O O Hf O O O O O O O O Hf O O Hf O O Hf Hf O O Hf O O O O O O Hf O Hf O O O Hf O O O Hf Hf Hf Hf O O O O O Hf Hf Ce O O Pb O O O Pb Pb O Pb O Ce O Pb O O Pb", "tags": "111010101010111010011001010101100011111010010110000111001101001101000001211112221112221121212212111211121112221221221211222121111212212121212222111111111111111111", "positions_angstrom": [[7.156, 4.094, 12.226], [1.311, 4.523, 15.899], [1.986, 3.918, 11.972], [4.388, 4.452, 6.355], [1.954, 6.581, 11.485], [7.135, 4.186, 6.288], [2.811, 9.175, 11.76], [8.097, 5.47, 6.664], [5.515, 4.278, 12.369], [2.338, 1.19, 6.1], [6.307, 1.218, 10.122], [5.652, 2.505, 7.732], [5.642, 7.663, 9.896], [6.854, 6.623, 10.195], [5.453, 4.108, 16.332], [0.326, 8.301, 8.724], [8.537, 8.338, 12.207], [5.387, 7.601, 8.333], [7.51, 8.94, 7.266], [8.468, 10.395, 10.63], [4.191, 7.369, 10.545], [2.685, 3.723, 8.067], [7.8, 0.941, 7.857], [1.994, 2.522, 11.141], [9.202, 10.196, 5.711], [6.88, 10.418, 10.909], [0.176, 9.542, 6.042], [1.575, 5.41, 12.551], [9.549, 5.746, 5.963], [1.662, 10.14, 12.392], [5.626, 5.482, 15.542], [5.148, 8.707, 6.071], [6.307, 1.23, 8.504], [0.181, 9.492, 7.656], [2.661, 7.867, 10.793], [2.521, 5.711, 13.907], [9.637, 8.216, 9.794], [7.682, 4.261, 10.656], [7.311, 5.237, 9.43], [5.132, 10.328, 6.327], [7.708, 5.342, 13.173], [1.743, 5.409, 6.127], [5.978, 4.854, 8.569], [1.854, 1.248, 12.117], [0.517, 6.892, 7.934], [3.288, 2.196, 10.115], [1.809, 5.957, 15.39], [0.481, 6.482, 6.36], [0.49, 7.967, 5.574], [2.345, 2.781, 5.642], [3.814, 0.568, 5.782], [6.139, 9.118, 10.342], [1.766, 8.382, 9.532], [10.537, 5.544, 12.976], [2.765, 4.144, 6.497], [6.256, 7.944, 7.002], [7.431, 2.621, 12.79], [8.76, 9.832, 14.274], [8.501, 5.274, 8.239], [1.55, 9.926, 13.956], [6.557, 0.323, 5.664], [7.849, 10.387, 6.595], [7.651, 9.235, 13.344], [0.27, 9.725, 11.653], [1.267, 0.123, 5.47], [0.977, 2.538, 9.836], [5.297, 0.058, 7.953], [2.272, 2.344, 8.813], [1.971, 1.234, 7.683], [5.749, 4.013, 7.178], [7.004, 6.656, 6.384], [9.4, 9.16, 11.08], [10.515, 2.11, 23.968], [6.487, 3.711, 17.526], [7.869, 3.877, 20.751], [1.021, 5.706, 20.198], [8.033, 0.251, 16.756], [4.118, 3.859, 24.395], [2.675, 7.358, 22.873], [5.266, 5.608, 23.961], [6.541, 1.582, 17.088], [2.706, 1.61, 15.574], [5.544, 0.048, 16.09], [10.514, 5.61, 23.977], [6.515, 5.608, 22.376], [6.557, 0.357, 24.342], [1.318, 2.141, 20.27], [3.957, 3.961, 17.051], [9.366, 7.361, 24.404], [10.73, 9.959, 16.459], [9.369, 0.366, 24.403], [5.413, 3.622, 20.303], [9.367, 3.858, 24.398], [5.264, 9.105, 23.967], [1.13, 9.174, 20.217], [1.265, 9.103, 22.392], [10.5, 6.473, 18.342], [6.92, 2.14, 20.191], [2.537, 3.925, 20.79], [1.308, 3.861, 24.341], [2.497, 7.454, 20.522], [2.399, 5.451, 18.725], [7.538, 0.342, 20.769], [3.793, 9.106, 22.579], [7.488, 7.27, 20.801], [4.884, 8.148, 17.455], [3.426, 7.223, 18.449], [9.045, 2.111, 22.579], [1.309, 0.36, 24.342], [7.931, 7.36, 22.87], [8.859, 7.509, 16.265], [4.117, 7.358, 24.394], [10.516, 9.109, 23.979], [6.588, 5.424, 20.273], [9.044, 9.112, 22.592], [3.789, 5.608, 22.578], [9.648, 0.53, 17.996], [1.272, 2.109, 22.386], [10.022, 9.054, 18.679], [4.851, 5.962, 19.332], [1.263, 5.613, 22.39], [3.796, 2.107, 22.585], [6.558, 3.865, 24.342], [3.844, 4.057, 19.209], [4.118, 0.356, 24.398], [10.945, 8.024, 17.015], [2.36, 0.302, 20.749], [10.652, 3.886, 19.79], [10.37, 7.422, 20.68], [7.932, 0.361, 22.875], [7.413, 8.768, 18.569], [9.043, 5.611, 22.589], [6.557, 7.354, 24.338], [8.826, 7.47, 19.302], [7.928, 3.861, 22.87], [2.054, 2.878, 16.802], [5.264, 2.108, 23.974], [5.673, 1.253, 18.805], [6.518, 2.114, 22.391], [2.014, 8.737, 18.354], [1.308, 7.36, 24.351], [6.518, 9.104, 22.385], [2.68, 3.858, 22.869], [2.681, 0.357, 22.871], [9.053, 6.659, 14.209], [2.616, 2.42, 18.711], [10.77, 2.041, 17.264], [5.178, 6.234, 13.516], [10.545, 0.666, 19.836], [0.557, 6.996, 15.145], [7.864, 5.787, 18.772], [10.366, 0.827, 14.713], [3.247, 10.0, 15.884], [2.512, 6.912, 16.514], [5.87, 9.392, 20.17], [6.681, 10.291, 12.53], [6.769, 8.752, 16.55], [5.717, 2.743, 15.436], [5.31, 2.107, 13.312], [8.227, 2.027, 18.552], [6.875, 8.079, 14.166], [9.22, 4.163, 17.883]]}, "run_times": ["melt and quench of 2 cells with the learned potential PET-MAD, 64 runs (162 atoms): 2,190 to 7,304 s each on 4 vCPUs (AMD EPYC, Intel Xeon).", "r²SCAN relaxation, 128 runs (162 atoms): 320 to 14,587 s each on 16 vCPUs (AMD EPYC, Intel Xeon).", "HSE06 single point, 3 runs (162 atoms): 591 to 923 s each on 16 vCPUs (AMD EPYC)."]}